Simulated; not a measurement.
{"formula": "Ca4Ga2N", "space_group": "I4_1/amd", "property": "Bader charges", "method": {"name": "r²SCAN, with Bader's analysis of the density", "program": "our DFT code", "known_error": "In our tests on over 100 crystals, our DFT code's and VASP's mean charges of an element differed by 0.01 e in the median, and by about 0.3 e at most, in perchlorates, where our DFT code's match a calculation with all the electrons."}, "notes": ["A Bader charge is not an oxidation state: in a salt it's usually smaller, and in an alloy it also counts how the atoms share the space.", "Our own script averages the atoms' charges, and gives any maximum of the density on a bond between two like atoms of a non-metal or metalloid to those atoms.", "Electrons between the atoms, as in an electride, count as an atom's unless the density has a maximum there."], "values": {"mean_charges_e": {"Ca": 1.32, "Ga": -1.61, "N": -2.06}, "mean_basin_volumes_Å3": {"Ca": 15.1, "Ga": 40.4, "N": 19.5}}, "structure": {"origin_choice": 2, "cell": {"a": 4.779, "c": 28.157}, "sites": [["Ca", "8e", 0, 0.25, 0.1243], ["Ca", "8e", 0, 0.25, 0.7917], ["Ga", "8e", 0, 0.25, 0.2819], ["N", "4a", 0, 0.75, 0.125]], "relaxed_in": "r²SCAN", "starting_structure": "a calculated one, made by putting other elements into a structure from the Materials Project or the Crystallography Open Database and relaxing it with the learned potential PET-OMat"}, "ground_state": {"method": "r²SCAN", "program": "our DFT code", "energy_above_hull_meV_per_atom": 5, "magnetic_order": "none"}, "run_times": {"this_property": ["Our DFT code, r²SCAN single point with Bader charges (14 atoms, 288 k-points): 31 s on 4 vCPUs (AMD EPYC)."]}}